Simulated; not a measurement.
{"formula": "In2Te3", "space_group": "R-3m", "property": "shifts of the vibrations at Γ with pressure", "method": {"name": "harmonic modes at Γ, from force constants by displacements in r²SCAN+rVV10, in cells with 2% less and more volume, with the shape and atoms relaxed", "program": "The DFT code, with our own scripts for the modes and their slopes", "known_error": "In our only test on a metal, Sb, the slope was nearly twice the measured one, while in 14 insulators without moments, half of 62 measured slopes, all under 10 cm⁻¹ per GPa, were met within 0.4."}, "notes": ["A Grüneisen parameter is −d ln ν/d ln V, and a slope is that times the frequency over the bulk modulus, both at zero pressure and 0 K.", "A line whose frequency is imaginary or zero is given no shift.", "Under 50 cm⁻¹ neither a Grüneisen parameter nor a slope counts as a value, since a small error in the forces can change them much.", "In our tests, two codes' Grüneisen parameters differed by up to 0.15 for lines above 170 cm⁻¹, and mostly by up to 0.4 for those from 90 to 150, and none under 90 was compared. For a line near 90 cm⁻¹ that pressure softens fast, they were −5.9 and −4.4.", "A negative frequency is an imaginary one.", "The k-points can move a metal's low modes far: in our tests a denser mesh raised one by half in one metal, and made a large imaginary one real in another.", "Wavevectors q are in the reciprocal axes of the conventional cell.", "The values leave out spin–orbit coupling.", "The remaining notes are on the crystal's structure and ground state.", "A real form can lie above another if it is made at high pressure or temperature. DFT can also misrank two forms, as r²SCAN puts rutile above anatase, and hcp Co above bcc."], "caution": "Some of these results are doubtful; see the notes after them.", "structure": {"cell": {"a": 4.265, "c": 29.464}, "sites": [["In", "6c", 0, 0, 0.3998], ["Te", "3a", 0, 0, 0], ["Te", "6c", 0, 0, 0.2163]], "relaxed_in": "r²SCAN+rVV10", "starting_structure": "a calculated one from the Materials Project"}, "values": {"highest_mode_slope_cm-1_per_GPa": null, "highest_mode_gruneisen_parameter": null, "least_gruneisen_parameter_of_modes_from_50_cm-1": null, "modes": [{"frequency_cm-1": -42, "symmetry": "Eu", "allowed_in": "infrared", "gruneisen_parameter": null, "slope_cm-1_per_GPa": null, "kinetic_energy_and_motion": "Te 87%"}, {"frequency_cm-1": 42, "symmetry": "Eg", "allowed_in": "Raman", "gruneisen_parameter": null, "slope_cm-1_per_GPa": null, "kinetic_energy_and_motion": "Te 52%, In 48%"}, {"frequency_cm-1": 78, "symmetry": "A1g", "allowed_in": "Raman", "gruneisen_parameter": null, "slope_cm-1_per_GPa": null, "kinetic_energy_and_motion": "Te 67%, In 33%"}, {"frequency_cm-1": 109, "symmetry": "A2u", "allowed_in": "infrared", "gruneisen_parameter": null, "slope_cm-1_per_GPa": null, "kinetic_energy_and_motion": "Te 88%; stretches In–Te"}, {"frequency_cm-1": 126, "symmetry": "Eu", "allowed_in": "infrared", "gruneisen_parameter": null, "slope_cm-1_per_GPa": null, "kinetic_energy_and_motion": "Te 50%, In 50%; stretches In–Te"}, {"frequency_cm-1": 136, "symmetry": "Eg", "allowed_in": "Raman", "gruneisen_parameter": null, "slope_cm-1_per_GPa": null, "kinetic_energy_and_motion": "In 52%, Te 48%; stretches In–Te"}, {"frequency_cm-1": 146, "symmetry": "A2u", "allowed_in": "infrared", "gruneisen_parameter": null, "slope_cm-1_per_GPa": null, "kinetic_energy_and_motion": "In 51%, Te 49%"}, {"frequency_cm-1": 155, "symmetry": "A1g", "allowed_in": "Raman", "gruneisen_parameter": null, "slope_cm-1_per_GPa": null, "kinetic_energy_and_motion": "In 67%, Te 33%"}], "bulk_modulus_GPa": 32, "percent_change_of_axes_for_1_percent_of_volume": {"a": 0.16, "c": 0.68}}, "ground_state": {"method": "r²SCAN+rVV10", "program": "dft", "energy_above_hull_meV_per_atom": 50, "magnetic_order": "none"}, "notes_on_the_results": {"notes": ["If it's really a metal, free electrons largely hide the infrared lines.", "An imaginary frequency means that in r²SCAN+rVV10 the crystal would distort along that vibration. Moving the atoms along the vibration at 42i cm⁻¹ would lower the space group to Cm or C2, or further, depending on how its components are combined.", "No shift counts as a value, since the structure is unstable as calculated.", "Its harmonic spectrum, by frozen waves, has a mode of 38i cm⁻¹ at q = (0, 0, 3/2), so the crystal may distort at 0 K, and all of this is for the undistorted structure.", "The remaining notes are on the crystal's structure and ground state.", "The crystal lies 50 meV per atom above another structure of this formula, one from our own calculations in space group Cc."]}, "run_times": {"this_property": ["r²SCAN+rVV10 relaxation in a fixed cell, 5 runs (5 atoms, 722 k-points): from 7 s (1 step) to 13 s (3 steps) on 16 vCPUs (AMD EPYC), summing to 53 s.", "r²SCAN+rVV10 finite-difference Γ-point phonons with their ground state, 3 runs (5 atoms, 722 k-points): 96 s to 2.4 min each on 16 vCPUs (AMD EPYC), summing to 5.6 min.", "Together these used 1.7 vCPU-hours."]}}